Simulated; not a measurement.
{"property": "formation energy and charge levels of a defect in a 2D semiconductor or insulator", "host": "monolayer ZrSe₂ (1T)", "formula": "ZrSe2", "defect": "Sb on a site of Zr", "symbol": "Sb_Zr", "series": ["Atoms on a site of Zr, in monolayer ZrSe₂, with what is put in changing", "Monolayers with Sb on the site of a cation, with the host changing"], "method": "Plane-wave PAW DFT in our DFT code, on a free-standing monolayer that repeats only in its plane, with no symmetry and no vibrations. r²SCAN+rVV10 made 47 rough relaxations in a cell of 36 sites at one k-point, from different sites, remade bonds, random moves and net spins, and from the lowest neutral shapes among 120 relaxations in a learned potential. The search had no starts from the learned potential PET-MAD. In 3,051 other cases its starts gave a neutral form over 0.1 eV (4% of a typical gap) below the other first starts' in 1.0%, and such a form of another defect in 2.4%. That test covered only neutral states. r²SCAN+rVV10 relaxed the lowest few at each charge in the main cell of 108 sites at Γ, and HSE06, which has no dispersion here, relaxed the lowest few of those, and each charge's shape at the next. r²SCAN+rVV10 also tried HSE06's lowest. rev-vdW-DF2 relaxed only r²SCAN+rVV10's lowest, or failing that HSE06's. Each of these three functionals has its own lattice, which is held. Forces were brought under 0.025 eV/Å. The charges from −2 to +2 were tried. The screened hybrid is a single point on HSE06's structure. It is r²SCAN with a share of exact exchange that follows the sheet's calculated screening, from 7% at short range to 100% at long range. Spin–orbit coupling is only in the values that name it, which are single points with any moment along the normal. Each listed charge's lowest state in the main cell was tested by our DFT code's search for lower electronic states. A charged cell is corrected to a lone defect by our own form of the dielectric-slab correction (after Komsa and others, Phys. Rev. X 4, 031044), with r²SCAN+rVV10's static polarisabilities and the far atoms' potentials.", "lab_check_and_known_error": "This kind missed its lab check for levels, sites and ionisation energies, and passed it for the type of doping. The levels were measured by tunnelling in Mo and W dichalcogenides on substrates, while these sheets are free, and are themselves uncertain by 0.1 to 0.35 eV. With spin–orbit shifts added, HSE06's one-electron levels missed 21 measured depths by 0.30 eV on average (14% of the gap, against a mark of 10%), mostly by being shallower, and ordered 87% of clearly different pairs rightly. Its charge transition levels missed 12 by 0.29 eV (15%), the screened hybrid's by 0.27 (14%), and both ordered only 55% rightly. HSE06 had the measured type of doping in 24 of 26 cases, and the site, shape or spin in 10 of 14, some of them measured on thicker crystals, and two hosts' ionisation energies missed by 3% on average. Before doubtful measurements were set aside those were 25 of 29, 10 of 15 and, for three hosts, 6%. No formation energy was checked against a measurement. In r²SCAN+rVV10, and mostly in Mo and W dichalcogenides, a cell about twice as large moved formation energies and levels by 0.02 eV on average (under 1% of the mean energy or gap), though a shallow carrier's can move by 0.2. In that functional VASP repeated 49 formation energies to 0.02 eV on average (0.7% of their mean size), and 99 levels to under 0.01 eV (0.3% of the gap). In 59 cases from across this kind, a search with three times the starts found an HSE06 state that was over 0.1 eV lower (4% of a typical gap) at 10 of 195 charges, by up to 0.85 eV, though at none in a Mo or W dichalcogenide.", "definitions": "A defect counts as named while its guests stay near their sites and no other atom leaves its own by most of a bond. Other defects of the same atoms, such as swaps, weren't searched in full. Charge transition levels are thermodynamic, between the lowest shapes and spins found at each charge, and include the weakly screened energy of charging a sheet in vacuum. Of the band gaps, only the screened hybrid's and G₀W₀'s have that energy too, so a level just beyond another method's edge (a negative depth) can be inside a free sheet's gap. The screened hybrid's depths can be a few tenths of an eV too large, as its gap is mostly wider than G₀W₀'s and lacks spin–orbit coupling. A substrate or a dielectric would narrow the gap, and make donors and acceptors shallower. A carrier spreads over the cell if its mean weight on the outer half of the atoms is over 60% of that on all. A charge that is only such a carrier isn't counted, and a method that doesn't hold a charge has no value for its levels. A defect that is positive at mid-gap acts as a donor, and one that is negative as an acceptor, while a neutral one may still be a deep trap. There two charges are given where a level lies within 0.1 eV, and a neutral defect's spread carrier counts as given up. The screening length is 2π times the in-plane polarisability. One-electron levels are Kohn–Sham eigenvalues above that method's valence band, aligned by the far atoms with no charge correction. They're among the ten bands on either side of the last filled one, less those that spread over the cell. Without spin or spin–orbit coupling each holds two electrons. HSE06's solid reservoirs have r²SCAN+rVV10's cells, which are scaled to its own minimum unless they hold layers, chains or molecules. In a limit that is rich in one of the host's elements, the monolayer sets the other's, and no further compound is considered. A method in which the monolayer is unstable against its elements has no such limits. Heights count from the bent sheet, and nearest atoms are in Å from the defect's middle, with z along the normal. Moments are Hirshfeld's. A small v is a vacancy.", "notes": ["At the charge +2, r²SCAN+rVV10 didn't hold a further hole at the defect.", "At the charge -2, r²SCAN+rVV10 didn't hold a further electron at the defect.", "In HSE06 the charge +1 is stable over less than 0.15 eV, which is within the method's error."], "host_values": {"lattice_constants_Å": {"HSE06": [3.792], "r²SCAN+rVV10": [3.793], "rev-vdW-DF2": [3.777]}, "bonds_in_HSE06_Å": {"Zr–Se": [2.69]}, "band_gap_eV": {"HSE06": 1.21, "screened hybrid": 1.82, "r²SCAN+rVV10": 0.84, "rev-vdW-DF2": 0.46, "r²SCAN+rVV10 with spin–orbit coupling": 0.69, "G₀W₀ from r²SCAN, on HSE06's structure": 1.74}, "valence_band_from_the_vacuum_eV": {"HSE06": -6.18, "screened hybrid": -6.5, "r²SCAN+rVV10": -5.99, "rev-vdW-DF2": -5.76, "r²SCAN+rVV10 with spin–orbit coupling": -5.83}, "static_screening_length_in_r²SCAN+rVV10_Å": 169.1, "carriers_trapped_by_the_perfect_sheet": {"about": "In the same cells and methods, the sheet with no defect was searched for a pair of holes or of electrons that traps itself, from joined atoms and broken bonds, and in HSE06 for a single carrier, from a few distortions. A positive depth means that they are lower trapped than in the band, and a negative one that the state is metastable. No barrier to trapping was calculated, and none of this was checked against a measurement.", "states": [{"carriers": "two holes", "structure_in_HSE06": "Of the host's atoms, these have drawn together: Se–Se from 3.79 to 2.39 Å. Of the host's atoms, these have drawn apart: Se–Zr from 2.69 to 3.69 Å (×2). The sheet bends by 0.3 Å across the cell.", "transition": "(+2/0)", "above_the_valence_band_eV": {"HSE06": -0.48, "screened hybrid": -0.25, "r²SCAN+rVV10": -0.73}}]}, "formation_energy_eV_per_formula_unit": {"HSE06": -4.71, "r²SCAN+rVV10": -4.49, "rev-vdW-DF2": -3.9}}, "formation_energy_when_neutral_eV": {"caution": "Some of these results are doubtful; see the notes after them.", "from solid Sb (R-3m) and hcp Zr": {"HSE06": 4.56, "r²SCAN+rVV10": 4.5, "rev-vdW-DF2": 3.7}, "on the two limits": "They are lower bounds, since a guest's own compounds with the host's elements may form first, which can raise them by several eV.", "Zr-rich, with Sb from solid Sb (R-3m)": {"HSE06": 4.56, "r²SCAN+rVV10": 4.5, "rev-vdW-DF2": 3.7}, "Se-rich, with Sb from solid Sb (R-3m)": {"HSE06": -0.14, "r²SCAN+rVV10": 0.01, "rev-vdW-DF2": -0.2}, "notes_on_the_results": {"caution": ["In rev-vdW-DF2 a carrier spreads over the cell, unlike in HSE06."]}}, "charge_with_the_Fermi_level_at_mid_gap": {"HSE06": "-1", "screened hybrid": "-1", "r²SCAN+rVV10": "-1", "rev-vdW-DF2": "-1"}, "charges_stable_within_the_gap": {"HSE06": [1, 0, -1], "screened hybrid": [1, 0, -1]}, "charge_transition_levels": [{"transition": "(+1/0)", "from_the_vacuum_eV": {"HSE06": -6.05, "screened hybrid": -6.08, "r²SCAN+rVV10": -6.09, "r²SCAN+rVV10 with spin–orbit coupling": -6.1}, "above_the_valence_band_eV": {"HSE06": 0.13, "screened hybrid": 0.41, "r²SCAN+rVV10": -0.1, "r²SCAN+rVV10 with spin–orbit coupling": -0.26}, "below_the_conduction_band_eV": {"HSE06": 1.07, "screened hybrid": 1.41, "r²SCAN+rVV10": 0.94, "r²SCAN+rVV10 with spin–orbit coupling": 0.95}}, {"transition": "(0/-1)", "caution": "Some of these results are doubtful; see the notes after them.", "from_the_vacuum_eV": {"HSE06": -5.92, "screened hybrid": -5.93, "r²SCAN+rVV10": -5.9, "rev-vdW-DF2": -5.62, "r²SCAN+rVV10 with spin–orbit coupling": -5.87}, "above_the_valence_band_eV": {"HSE06": 0.26, "screened hybrid": 0.57, "r²SCAN+rVV10": 0.09, "rev-vdW-DF2": 0.14, "r²SCAN+rVV10 with spin–orbit coupling": -0.04}, "below_the_conduction_band_eV": {"HSE06": 0.95, "screened hybrid": 1.25, "r²SCAN+rVV10": 0.75, "rev-vdW-DF2": 0.32, "r²SCAN+rVV10 with spin–orbit coupling": 0.73}, "notes_on_the_results": {"caution": ["In rev-vdW-DF2 a carrier spreads over the cell, unlike in HSE06."]}}], "agreement_of_the_methods": "HSE06, r²SCAN+rVV10 and rev-vdW-DF2 agree on the sign of the formation energy from the elements, and span 0.86 eV, or 19% of the largest. HSE06, screened hybrid, r²SCAN+rVV10 and rev-vdW-DF2 agree on its charge at mid-gap. From the vacuum, the 3 functionals' (+1/0) levels span 0.04 eV, or 3% of HSE06's gap. From the vacuum, the 4 functionals' (0/-1) levels span 0.31 eV, or 26% of HSE06's gap.", "states": [{"charge": 1, "method": "HSE06", "net_spin_μB": 0, "structure": "One Sb lies on a site of Zr, with 6 Se at 2.66 Å.", "Bader_charges_e": ["Sb +1.37"], "one_electron_levels_in_the_gap_eV": {"HSE06": ["0.53: empty, 53% on Se, 36% on Zr, 11% on Sb"], "r²SCAN+rVV10 with spin–orbit coupling": ["0.01 (×2): empty"]}, "charge_correction_eV": 0.4, "nearest_atoms": ["Sb 0.00 0.00 -0.01", "Se 0.00 2.16 1.53", "Se -1.88 -1.08 1.52", "Se 1.87 -1.08 1.53", "Se 1.88 1.08 -1.55", "Se 0.00 -2.17 -1.55", "Se -1.87 1.08 -1.56", "Zr -1.94 3.35 -0.02", "Zr 1.93 -3.35 -0.01", "Zr -1.94 -3.35 -0.01", "Zr -3.87 0.00 -0.02", "Zr 3.87 0.00 0.00", "Zr 1.93 3.35 -0.01"]}, {"charge": 0, "method": "HSE06", "net_spin_μB": 1, "structure": "One Sb lies on a site of Zr, with 6 Se at 2.72 Å.", "largest_moments_μB": ["Sb 0.12", "Se 0.07", "Se 0.07", "Se 0.07", "Se 0.07", "Se 0.07", "Se 0.07"], "Bader_charges_e": ["Sb +1.24"], "one_electron_levels_in_the_gap_eV": {"HSE06": ["0.39: down, empty, 55% on Se, 33% on Zr, 12% on Sb"], "r²SCAN+rVV10 with spin–orbit coupling": ["0.02 (×2): partly filled"]}, "nearest_atoms": ["Sb 0.00 0.00 0.00", "Se 0.00 -2.23 -1.56", "Se 1.93 1.12 -1.56", "Se -1.94 1.12 -1.55", "Se 0.00 2.23 1.56", "Se 1.93 -1.11 1.56", "Se -1.94 -1.11 1.56", "Zr -1.92 3.32 0.00", "Zr 1.91 -3.32 0.00", "Zr 3.83 0.00 0.00", "Zr 1.91 3.32 0.00", "Zr -1.92 -3.31 0.00", "Zr -3.83 0.00 0.00"]}, {"charge": -1, "method": "HSE06", "net_spin_μB": 0, "structure": "One Sb lies on a site of Zr, with 6 Se at 2.80 Å.", "Bader_charges_e": ["Sb +1.14"], "one_electron_levels_in_the_gap_eV": {"HSE06": [], "r²SCAN+rVV10 with spin–orbit coupling": []}, "charge_correction_eV": 0.4, "nearest_atoms": ["Sb 0.00 0.00 -0.01", "Se -2.00 -1.16 1.56", "Se 0.00 2.31 1.57", "Se 2.00 -1.16 1.57", "Se 2.00 1.16 -1.57", "Se 0.00 -2.31 -1.58", "Se -2.00 1.16 -1.57", "Zr 1.90 -3.29 -0.01", "Zr -1.90 3.29 0.00", "Zr 3.80 0.00 0.00", "Zr 1.90 3.30 0.01", "Zr -1.90 -3.29 -0.01", "Zr -3.80 0.00 -0.01"]}], "run_times": ["r²SCAN+rVV10 single point in our DFT code (36 atoms): 15 s on 4 vCPUs (AMD EPYC).", "r²SCAN+rVV10 rough relaxations of the search, up to eight in turn, in our DFT code, 13 runs (36 atoms): 40 to 860 s each on 4 vCPUs (AMD EPYC 9755).", "relaxations with a learned potential, and not DFT (36 atoms): 6 s on one shared H100.", "r²SCAN+rVV10 single point in our DFT code, 5 runs (108 atoms): 42 to 178 s each on 16 vCPUs (AMD EPYC, AMD EPYC 9755).", "r²SCAN+rVV10 relaxation in our DFT code, 6 runs (108 atoms): 201 to 728 s each on 16 vCPUs (AMD EPYC 9755, Intel Xeon 6975P-C).", "HSE06 single point in our DFT code (108 atoms): 16 s on one H200.", "HSE06 relaxation in our DFT code, 3 runs (108 atoms): 14 to 35 s each on one H100.", "HSE06 search for a lower electronic state in our DFT code, 3 runs (108 atoms): 36 to 52 s each on one H100.", "r²SCAN+rVV10 search for a lower electronic state in our DFT code, 3 runs (108 atoms): 476 to 505 s each on 16 vCPUs (AMD EPYC 9755).", "screened hybrid single point in our DFT code (108 atoms): 32 s on one H200.", "screened hybrid single point with a search for a lower electronic state in our DFT code, 3 runs (108 atoms): 51 to 112 s each on one H100.", "rev-vdW-DF2 single point in our DFT code (108 atoms): 57 s on 16 vCPUs (AMD EPYC).", "rev-vdW-DF2 relaxation with a search for a lower electronic state in our DFT code, 3 runs (108 atoms): 120 to 484 s each on 16 vCPUs (AMD EPYC 9755, Intel Xeon 6975P-C).", "r²SCAN+rVV10 spin–orbit single point in our DFT code (108 atoms): 15 s on one H200.", "r²SCAN+rVV10 spin–orbit single point with a search for a lower electronic state in our DFT code, 3 runs (108 atoms): 24 to 59 s each on one H100."]}